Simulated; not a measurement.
{"formula": "Mg6TiO8", "space_group": "Fm-3m", "property": "point defect", "of": {"defect": "Cl on O's site", "site": ["O", "24e", 0.2319, 0, 0]}, "method": {"name": "HSE06 supercell at one k-point, with the atoms held where r²SCAN left them after a search in PBEsol, and corrected for its size", "program": "VASP 6.6.1, with our DFT code for the band gap and the permittivities, and pydefect 0.10.1 for the correction", "known_error": "Twenty donors' levels were 0.13 eV from measured ones on average, but the eight deeper than 0.1 eV were 0.3 off and the worst 1.2."}, "notes": ["Only the nearest neighbours are listed, so longer bonds may be left out.", "In such a compound of Ti, HSE06's gap may be too wide as well as too narrow, and the levels' depths err with it.", "The remaining notes are on the crystal's structure and ground state.", "In a wide-gap oxide of Ti, V, Nb, Ta, Mo or W, the gap in r²SCAN is typically 0 to 15% below the measured edge of absorption, by our tests."], "caution": "Some of these results are doubtful; see the notes after them.", "values": {"host_band_gap_eV": 5.47, "stable_charges": [1, 0], "transition_levels": [{"charges": "+1/0", "above_valence_band_eV": 4.12, "below_conduction_band_eV": 1.35}]}, "structure": {"cell": {"a": 8.427}, "sites": [["Mg", "24d", 0, 0.25, 0.25], ["Ti", "4a", 0, 0, 0], ["O", "8c", 0.25, 0.25, 0.25], ["O", "24e", 0.2319, 0, 0]], "relaxed_in": "r²SCAN", "starting_structure": "a calculated one, made by putting other elements into a structure from the Materials Project or the Crystallography Open Database and relaxing it with the learned potential PET-OMat"}, "ground_state": {"method": "r²SCAN", "program": "our DFT code", "energy_above_hull_meV_per_atom": 32, "magnetic_order": "none"}, "notes_on_the_results": {"notes": ["Charges from +1 to −1 were calculated, in a supercell of 90 atoms whose images lie 10.3 Å apart. There, at one mean-value k-point, away from Γ, VASP relaxed nine defect structures with PBEsol, and then, with r²SCAN, the best at each charge that the defect held. A relaxation stops, often at its first step in the second functional, once it is predicted to gain under 4 meV more in the first or 8 meV in the second, and that gain is counted. One that runs out of steps may have up to 50 meV left. The size correction (after Kumagai and Oba) uses a static permittivity of 11.9. Of two sites it is on the one that is lowest at a charge of +1, by 1.40 eV in PBEsol. Its other charges were started only there, and on another site its levels may differ.", "VASP then ran HSE06 on two of the defect's structures and on the perfect cell, with the atoms held. Those are the states that were stable in r²SCAN or might become so, and the hybrid hasn't tested any other charge. The valence-band top is the perfect cell's highest level, moved by r²SCAN's step from its k-point to the true top, and the gap of 5.5 eV is HSE06's by our DFT code.", "As the Fermi level rises through the gap, the defect's charge goes from +1 to 0. (+1/0) lies 4.12 eV above the valence-band top and 1.35 eV below the conduction-band bottom. No negative state was found to be stable in the gap.", "Counting from the valence-band top, the study from r²SCAN's energies, in the same gap, has (+1/0) at 4.45 eV.", "At a charge of +1, it has 4 Mg at 2.37 Å, 1 Ti at 2.62 Å and 4 O at 2.88 Å, where O had 1 Ti at 1.95 Å and 4 Mg at 2.11 Å, and lies 0.5 Å off the site. At a charge of 0, with one unpaired electron and 92% of the atoms' spin on one Ti, it has 4 Mg at 2.39 Å, 1 Ti at 2.52 Å and 4 O at 2.86 Å, where O had 1 Ti at 1.95 Å and 4 Mg at 2.11 Å, and lies 0.6 Å off the site.", "At a charge of −1 the extra electrons spread widely from each of the search's usual starting structures that settled in PBEsol, whose conduction band lies too low. A DX centre isn't ruled out."]}, "run_times": {"this_property": ["Our DFT code, r²SCAN single point (15 atoms, 4×4×4 k-mesh): 7 s on 4 vCPUs (AMD EPYC).", "Our DFT code, HSE06 single point with band energies (15 atoms, 4×4×4 k-mesh, bands at 1 k-point): 16 s on 16 vCPUs (AMD EPYC).", "Our DFT code, r²SCAN single point with band energies (15 atoms, 5×5×5 k-mesh, bands at 4 k-points): 6 s on 4 vCPUs (AMD EPYC).", "Our DFT code, r²SCAN DFPT Γ-point phonons, permittivity and Born charges with their ground state (15 atoms, 4×4×4 k-mesh, further k-points of its own for the field's response): 20 s on 16 vCPUs (AMD EPYC).", "pydefect, finite-size charge corrections, 9 runs: 2 to 4 s each on 4 vCPUs, summing to 25 s.", "Its runs, timed or not, include those on the perfect crystal, and the semilocal search for the defect's structures."]}}